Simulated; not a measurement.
{"formula": "CsGa3(SeO3)2F6", "space_group": "P6_3mc", "property": "Bader charges", "method": {"name": "r²SCAN, with Bader's analysis of the density", "program": "our DFT code", "known_error": "In our tests on over 100 crystals, our DFT code's and VASP's mean charges of an element differed by 0.01 e in the median, and by about 0.3 e at most, in perchlorates, where our DFT code's match a calculation with all the electrons."}, "notes": ["A Bader charge is not an oxidation state: in a salt it's usually smaller, and in an alloy it also counts how the atoms share the space.", "Our own script averages the atoms' charges, and gives any maximum of the density on a bond between two like atoms of a non-metal or metalloid to those atoms.", "The remaining notes are on the crystal's structure and ground state.", "The gap in r²SCAN is typically 20 to 30% too narrow, by our tests."], "structure": {"cell": {"a": 7.209, "c": 11.925}, "sites": [["Cs", "2b", "1/3", "2/3", 0.0001], ["Ga", "6c", 0.1663, 0.8337, 0.3061], ["Se", "2a", 0, 0, 0.094], ["Se", "2b", "1/3", "2/3", 0.5197], ["O", "6c", 0.1239, 0.8761, 0.1544], ["O", "6c", 0.2094, 0.7906, 0.4602], ["F", "6c", 0.1269, 0.8731, 0.8456], ["F", "6c", 0.4598, 0.5402, 0.2705]], "relaxed_in": "r²SCAN", "starting_structure": "a measured one from the Crystallography Open Database"}, "values": {"mean_charges_e": {"Cs": 0.94, "Ga": 2.16, "Se": 2.15, "O": -1.17, "F": -0.78}, "mean_basin_volumes_Å3": {"Cs": 35.9, "Ga": 6.6, "Se": 16.4, "O": 15.1, "F": 14.0}}, "ground_state": {"method": "r²SCAN", "program": "our DFT code", "energy_above_hull_meV_per_atom": 0, "magnetic_order": "none"}, "run_times": {"this_property": ["Our DFT code, r²SCAN single point with Bader charges (36 atoms, 100 k-points): 23 s on 16 vCPUs (AMD EPYC)."]}}